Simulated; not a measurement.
{"formula": "Ir2TiGe", "space_group": "I4/mmm", "property": "electric field gradients and quadrupole couplings", "method": {"name": "r²SCAN", "program": "dft", "known_error": "These runs use's own PAW data, which differ from the ground state's."}, "notes": ["The gradients are for atoms at rest. Vzz is the tensor's principal value of largest size. A coupling is the size of eQVzz/h, for the isotope's tabulated quadrupole moment Q (Stone, IAEA, INDC(NDS)-0833, 2021).", "Spin–orbit coupling is left out, which can move the gradients at and beside Ir. In our tests it moved some heavy elements' by next to nothing, and Bi's in Bi₂Se₃ by over half."], "caution": "Some of these results are doubtful; see the notes after them.", "structure": {"cell": {"a": 3.975, "c": 7.283}, "sites": [["Ir", "4d", 0, 0.5, 0.25], ["Ti", "2a", 0, 0, 0], ["Ge", "2b", 0, 0, 0.5]], "relaxed_in": "r²SCAN", "starting_structure": "a calculated one from the Alexandria database"}, "values": {"sites": {"Ir": {"Vzz_1e21_V_per_m2": 4.1, "asymmetry": 0.0, "Vzz_axis": "along c", "isotope": "191Ir", "quadrupole_coupling_size_MHz": 80.9, "highest_NQR_line_MHz": 40.4}, "Ti": {"Vzz_1e21_V_per_m2": -3.19, "asymmetry": 0.0, "isotope": "49Ti", "quadrupole_coupling_size_MHz": 19.1, "highest_NQR_line_MHz": 4.08}, "Ge": {"Vzz_1e21_V_per_m2": 3.74, "asymmetry": 0.0, "isotope": "73Ge", "quadrupole_coupling_size_MHz": 17.7, "highest_NQR_line_MHz": 2.95}}}, "ground_state": {"method": "r²SCAN", "program": "dft", "energy_above_hull_meV_per_atom": 50, "magnetic_order": "none"}, "notes_on_the_results": {"notes": ["By Löwdin's projections in the DFT code, Ir's d orbitals hold 8.07 electrons, and dxy + dx²−y² − (dxz + dyz)/2 − dz² is −0.12, with z along the axis of Vzz. These counts move charge from anions to cations, so they compare only between sites with like neighbours, and to about 0.03 electron. A positive imbalance makes Vzz more positive, but uneven p orbitals, which aren't counted, often outweigh it.", "The gradient at Ir is less sure than the known error says.", "At Ti and Ge, a coarser mesh of k-points may change the gradient by up to a quarter, or by 0.04 × 10²¹ V/m² where it is small."]}, "run_times": {"this_property": ["r²SCAN single point with electric field gradients (4 atoms, 18,000 k-points): 2.3 min on 4 vCPUs (Intel Xeon).", "r²SCAN single point with electric field gradients on a coarser k-mesh as a check (4 atoms, 6,912 k-points): 26 s on 4 vCPUs (Intel Xeon).", "r²SCAN single point (4 atoms, 3,888 k-points): 18 s on 4 vCPUs (AMD EPYC).", "Together these used 12 vCPU-minutes."]}}